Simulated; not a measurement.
{"material": "amorphous Sn₅₈Ga₃₅In₇ oxide", "nominal_atomic_percent": {"Ga": 12.54, "In": 2.51, "O": 64.16, "Sn": 20.79}, "how_its_cells_were_made": "The learned potential PET-MAD-S 1.6 cooled 6 melts of about 100 atoms (starting temperature 3400 to 3800 K) at 75 to 83 K/ps, with its pressure corrected to DFT's, to 45% of their starting temperature, and then to 300 K in a few ps. VASP, in r²SCAN+rVV10 without spin, then relaxed each glass's atoms and volume at 0 K. Springs kept the hot anions from pairing. So fast a quench leaves more disorder than a real glass has, and the composition may really crystallise or unmix.", "cells": 6, "density": {"method": "The volume that VASP's r²SCAN+rVV10 gave after the learned potential's quench.", "known_error": "It was 4% from the measured density (root mean square) in 45 oxide glasses and dense films.", "g_per_cm3": 6.19}, "thermal_conductivity": {"method": "Calculated by the harmonic theory of Allen and Feldman, in r²SCAN+rVV10 without spin, by our plane-wave PAW DFT code. That relaxed each cell's atoms again at its volume, to 0.003 eV/Å, and found its force constants by perturbation theory, at 500 eV and Γ. They were interpolated to 4×4×4 wavevectors, with the long-ranged forces of the Born charges. A mode's diffusivity sums its couplings to the others by the heat flux, and we gave that sum's delta function a Gaussian's standard deviation of 1.1 meV, which is four spacings of the lower half of the modes. The modes have Bose–Einstein statistics, and the structure is frozen at every temperature. Anharmonicity, the long free paths of sound waves, any electrons' heat and a film's interfaces are left out.", "known_error": "It usually reads low, and it failed its check on films. For about 55 bulk oxide glasses at room temperature, it gave a median 0.8 of the measured value, and 0.65 to 1.1 for eight in ten. About a quarter of those were measured as diffusivities, which we multiplied by our own heat capacities. For 19 oxide and nitride films the median was 0.8 too, but that range was 0.5 to 1.6, and it predicted the changes between one laboratory's films no better than assuming none. In–Zn and In–Ga–Zn oxides read 0.45 to 0.75, and no oxide of Hf or Zr could be checked. Other temperatures are nearly unchecked, and the cold values can be much lower still, as Si₃N₄'s was at 100 K.", "numerical_tests": "In tests on three to fourteen oxide cells each, other k-points, a higher cutoff or HSE06 moved the value at 300 K by under 2%. Twice the atoms moved Al₂O₃'s by 2%, and SiO₂'s by −1 ± 8%. VASP's force constants, with our own sum, agreed within 3% in two cells.", "at_300_k_w_per_m_k": 0.833, "its_standard_error_over_the_cells": 0.02, "by_cell_at_300_k_w_per_m_k": {"1": 0.784, "2": 0.871, "3": 0.805, "4": 0.915, "5": 0.832, "6": 0.791}, "thermal_diffusivity_at_300_k_mm2_per_s": 0.335, "by_temperature_w_per_m_k": {"100 K": 0.441, "150 K": 0.596, "200 K": 0.704, "250 K": 0.779, "300 K": 0.833, "400 K": 0.899, "500 K": 0.936, "600 K": 0.958}}, "minimum_thermal_conductivity": {"method": "Cahill and Pohl's formula, for comparison, with the speeds of sound from Voigt's averages of VASP's r²SCAN+rVV10 elastic constants. For those a learned potential proposed how the ions follow a strain.", "known_error": "For about 75 oxides and nitrides, the value at 300 K was a median 1.0 times the measured one, and 0.7 to 1.6 for eight in ten. Such cells' Young's moduli average about a fifth under the measured ones, so the speeds are probably a tenth low.", "longitudinal_and_transverse_speeds_km_per_s": [5.38, 2.83], "at_300_k_w_per_m_k": 1.0, "at_high_temperature_w_per_m_k": 1.1}, "thermodynamics": {"method": "Our harmonic sums over the same r²SCAN+rVV10 modes of our DFT code, at constant volume.", "known_error": "They weren't checked against measurements. They leave out anharmonicity, expansion, the glass transition and the configurational entropy.", "heat_capacity_j_per_g_k": {"100 K": 0.165, "150 K": 0.249, "200 K": 0.315, "250 K": 0.365, "300 K": 0.401, "400 K": 0.449, "500 K": 0.476, "600 K": 0.492}, "vibrational_entropy_at_300_k_j_per_k_and_mole_of_atoms": 19.4, "zero_point_energy_mev_per_atom": 69.4}, "vibrations": {"method": "Our sums over the same harmonic r²SCAN+rVV10 modes and Allen–Feldman diffusivities of our DFT code, with the cells pooled. A participation ratio is 1 where all atoms share a mode's energy equally.", "known_error": "They weren't checked against measurements. In four cells of various glasses, VASP's wavenumbers agreed within about 5 cm⁻¹ (root mean square). So small a cell describes the lowest band poorly, and overstates a localised mode's participation ratio.", "columns": ["per cent of the modes", "their mean diffusivity in mm²/s", "per cent of the conductivity at 300 K", "their mean participation ratio at Γ", "per cent of the infrared intensity at Γ, by the Born charges of every cell"], "by_wavenumber_per_cm": {"0 to 50": [1.2, 1.084, 5.1, 0.16, 0.1], "50 to 100": [6.6, 0.552, 14.3, 0.28, 0.9], "100 to 150": [10.1, 0.442, 17.2, 0.32, 1.7], "150 to 200": [9.5, 0.403, 14.4, 0.38, 3.6], "200 to 250": [9.2, 0.352, 11.7, 0.4, 5.9], "250 to 300": [8.6, 0.294, 8.7, 0.41, 7.7], "300 to 350": [7.0, 0.231, 5.3, 0.37, 7.6], "350 to 400": [5.5, 0.2, 3.4, 0.28, 8.3], "400 to 450": [5.3, 0.201, 3.0, 0.24, 10.6], "450 to 500": [6.1, 0.249, 4.0, 0.26, 14.6], "500 to 550": [6.0, 0.268, 3.9, 0.27, 11.3], "550 to 600": [5.7, 0.245, 3.1, 0.26, 8.4], "600 to 650": [5.2, 0.238, 2.5, 0.22, 8.2], "650 to 700": [4.9, 0.217, 1.9, 0.19, 4.8], "700 to 750": [4.6, 0.159, 1.2, 0.16, 3.2], "750 to 800": [2.4, 0.059, 0.2, 0.07, 1.3], "800 to 850": [1.8, 0.034, 0.1, 0.04, 1.6], "850 to 900": [0.2, 0.008, 0.0, 0.02, 0.2]}}, "dielectric_response": {"method": "Perturbation theory in r²SCAN+rVV10 by our DFT code, on a shifted 2×2×2 mesh, with the ions' part from the harmonic modes at Γ. One soft mode can dominate that part in a cell, so these are medians over every cell.", "known_error": "These weren't themselves checked against measurements. In 356 oxide cells both constants were a median 2% above those of a method in VASP, whose static constant erred by about 25% against measured oxides. That one was 1.6 to 1.8 times too high for five of nine films with much La or Zr, and only 0.4 to 0.6 of the four highest measured constants, those of Nb₂O₅, SrTa₂O₆, LaLuO₃ and a bismuth borate.", "electronic_dielectric_constant": 4.08, "static_dielectric_constant": 13.3, "mean_born_charges_e": {"Ga": 3.06, "In": 3.36, "O": -2.04, "Sn": 4.06}}, "run_times": ["r²SCAN+rVV10 relaxation, perturbation theory with a field and Allen–Feldman sums in our DFT code, 6 runs (98 to 103 atoms): 606 to 722 s each on 16 vCPUs (AMD EPYC)."]}